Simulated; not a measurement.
{"formula": "Lu7Ni2Te2", "space_group": "Imm2", "property": "relaxed structure and formation energy", "method": {"name": "r²SCAN", "program": "dft", "known_error": "On alloys and other crystals with few anions or none in our tests, it missed measured formation enthalpies by 0.05 eV per atom and volumes by 1.5% on average. Its competing phases and elements may have used any of our builds. Put on one zero, their energies agreed within 0.13 meV per atom in nine of ten, but about one magnetic run in fifty ended in another state."}, "notes": ["A learned potential took the relaxation's first steps, and DFT finished it. No distortion of lower symmetry was looked for, except any that an order of spins or orbitals brings, so the crystal may be unstable against one.", "The values with spin–orbit coupling rest on a further run, with no atom moved and the spins started along c. All the others leave it out.", "The hull is built from a list of measured and predicted phases of these elements, in the same method. Most of those were relaxed by a learned potential and then loosely by DFT, which in a few left the potential's cell as it was.", "In our tests the cohesive energies of 22 transition metals missed by 0.4 eV per atom on average, and a compound carries its elements' errors in proportion.", "The states at the Fermi level are averaged over about 0.1 eV.", "A label such as Lu1 counts that element's sites, in the structure's order.", "The formation energy is relative to hcp Lu (ferromagnetic in r²SCAN, unlike the real metal; the moments lower that metal by about 25 meV per Lu atom), ferromagnetic fcc Ni and trigonal Te.", "Our list of phases has no other structure of this formula, so none was compared."], "caution": "Some of these results are doubtful; see the notes after them.", "values": {"formation_energy_eV_per_atom": -0.704, "energy_above_hull_meV_per_atom": 0, "cohesive_energy_eV_per_atom": 4.72, "band_gap_eV": 0.0, "states_at_fermi_level_per_eV_per_atom": 0.69, "unenhanced_sommerfeld_coefficient_mJ_per_K2_per_mol_of_atoms": 1.64, "density_g_per_cm3": 9.91, "volume_Å3_per_atom": 24.34, "magnetic_order": "ferromagnetic", "kind_of_order_is_decided_in_this_method": false, "net_moment_μB_per_formula_unit": 0.48, "formation_energy_with_spin_orbit_eV_per_atom": -0.703, "band_gap_with_spin_orbit_eV": 0.0, "dimensions_of_bonding": 3, "is_polar": true, "nearest_neighbours_Å": {"Lu–Ni": 2.71, "Lu–Te": 3.06}, "neighbours": {"Lu1": "3 Te (2 at 3.12 and 1 at 3.19 Å), 10 Lu (4 at 3.57, 4 at 3.60 and 2 at 3.79 Å) and 2 Ni at 3.62 Å", "Lu2": "2 Ni at 2.72 Å (89° apart), 3 Te (1 at 3.06 and 2 at 3.12 Å) and 4 Lu (1 at 3.31, 2 at 3.44 and 1 at 3.57 Å)", "Lu3": "3 Ni (2 at 2.71 and 1 at 3.13 Å, the nearest two 89° apart), 1 Te at 3.11 Å and 8 Lu at 3.31 to 3.57 Å", "Lu4": "2 Ni at 2.77 Å (87° apart), 2 Te at 3.08 Å and 6 Lu at 3.33 to 3.60 Å", "Ni": "9 Lu (6 at 2.71 to 2.77, 1 at 3.13 and 2 at 3.62 to 3.67 Å)", "Te1": "7 Lu (2 at 3.06, 4 at 3.08 and 1 at 3.19 Å)", "Te2": "8 Lu (2 at 3.11 and 6 at 3.12 Å)"}, "shortest_distances_of_other_pairs_Å": {"Ni–Ni": 3.79}, "lowest_mixture_of_other_formulas": [{"formula": "Lu5Ni2Te2", "space_group": "Pnma", "share_of_atoms": 0.818, "formation_energy_eV_per_atom": -0.851, "structure_is_by_analogy": true}, {"formula": "Lu", "share_of_atoms": 0.182}], "energy_above_that_mixture_meV_per_atom": -8}, "measured": ["Measured at an unlisted temperature: a = 3.817 Å, b = 15.086 Å and c = 9.377 Å (Chen and Corbett, Inorganic Chemistry 43, 3371, 2004; COD 4344165). The relaxed volume is 0.8% smaller. In the measured cell, the relaxed fractional coordinates put every atom within 0.04 Å of its measured place.", "Measured: volume 24.54 Å³/atom (diffraction)."], "structure": {"cell": {"a": 3.793, "b": 15.053, "c": 9.382}, "sites": [["Lu", "2a", 0, 0, 0], ["Lu", "4d", 0, 0.1349, 0.4164], ["Lu", "4d", 0, 0.3139, 0.6215], ["Lu", "4d", 0, 0.3543, 0.2725], ["Ni", "4d", 0, 0.2363, 0.9307], ["Te", "2a", 0, 0, 0.6604], ["Te", "2b", 0, 0.5, 0.7645]], "relaxed_in": "r²SCAN", "before_relaxation": {"source": "a measured one from the Crystallography Open Database", "space_group": "Imm2", "cell": {"a": 3.817, "b": 15.086, "c": 9.377}, "sites": [["Lu", "2a", 0, 0, 0], ["Lu", "4d", 0, 0.1337, 0.4177], ["Lu", "4d", 0, 0.3147, 0.624], ["Lu", "4d", 0, 0.3543, 0.2688], ["Ni", "4d", 0, 0.2364, 0.9316], ["Te", "2a", 0, 0, 0.6611], ["Te", "2b", 0, 0.5, 0.7665]]}}, "notes_on_the_results": {"notes": ["Through its 1 to 3 Te, each Lu shares a face with 0 to 1 Lu, edges with 0 to 2 Lu, and corners with 7 to 16 Lu (Lu–Te–Lu 67 to 142°). That count leaves out Ni.", "The relaxed crystal is itself among the listed phases, one from the Materials Project, and the Materials Project or the COD lists a sample in its space group.", "The magnetic order is undecided, since the lowest states are too close to rank with confidence. DFT often gives a metal weak moments that the real one lacks, so this one's may not be real.", "Its states at the Fermi level have no value with spin–orbit coupling, since the ground state and the further runs with it and without it don't all have the same net moment, which may or may not be the coupling's doing."]}, "run_times": {"relaxation_and_ground_state": ["r²SCAN single point, 10 runs (11 atoms): from 26 s (135 k-points, light settings) to 1.8 min (135 k-points, spin-polarised, light settings) on 4 vCPUs (AMD EPYC), summing to 9.8 min.", "r²SCAN single point, 5 runs (spin-polarised): from 33 s (11 atoms, 135 k-points, light settings) to 80 s (11 atoms, 320 k-points) on 16 vCPUs (AMD EPYC), summing to 5.0 min.", "r²SCAN relaxation (11 atoms, 160 k-points, 5 steps): 28 s on 16 vCPUs (AMD EPYC).", "r²SCAN single point with band energies (11 atoms, 320 k-points, bands at 160 k-points, spin-polarised): 1.9 min on 16 vCPUs (AMD EPYC).", "r²SCAN single point with density of states (11 atoms, 81 k-points, 648-point k-mesh for the density of states, spin-polarised): 45 s on 16 vCPUs (AMD EPYC).", "r²SCAN+SOC single point with density of states (11 atoms, 81 k-points, 648-point k-mesh for the density of states): 2.2 min on 16 vCPUs (AMD EPYC).", "Together these used 3.4 vCPU-hours."]}}